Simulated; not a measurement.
{"formula": "Na5NiO2(CO3)", "space_group": "Pmm2", "property": "magnetic ordering temperature, exchange couplings and magnons", "method": {"name": "r²SCAN+U (U = 2.4 eV on Ni) fit to collinear orders' energies, with a classical Monte Carlo", "program": "The DFT code and UppASD 6.0.2", "known_error": "On oxides and fluorides with a U it was mostly too low, and came within a quarter of the measured ordering temperature for 7 of 9 in our first test but only 1 of 11 in a second, where it gave 0.1 to 2 times the measured one, and it was far too high for a ferromagnetic iodide."}, "notes": ["The couplings are from the energies of collinear orders, with the relaxed crystal held. 14 runs were made, in cells of up to 24 atoms. The k-meshes have 24 to 45 points.", "The Curie–Weiss temperature is much rougher than an ordering temperature, and can have the wrong sign where couplings compete.", "A coupling's neighbours are the number of such pairs that an atom of its first site has, on average.", "With the same couplings, quantum spins S would have mean-field and Curie–Weiss temperatures (S + 1)/S times as large as these classical ones.", "With a U the couplings and magnons may still be too strong. Classical spins order too low, which can hide that in the temperature.", "The remaining notes are on the crystal's structure and ground state.", "In our tests on oxides, the gap in r²SCAN with a U missed measured ones by 0.5 eV on average, and was about as often too wide as too narrow.", "r²SCAN+U can choose the wrong magnetic order, or give one to a crystal that really has none."], "caution": "Some of these results are doubtful; see the notes after them.", "structure": {"cell": {"a": 4.409, "b": 8.365, "c": 4.799}, "sites": [["Na", "1a", 0, 0, 0], ["Na", "2g", 0, 0.2795, 0.4579], ["Na", "2h", 0.5, 0.2538, 0.9654], ["Ni", "1b", 0, 0.5, 0.9557], ["C", "1c", 0.5, 0, 0.5344], ["O", "1c", 0.5, 0, 0.8028], ["O", "2g", 0, 0.288, 0.9553], ["O", "2h", 0.5, 0.1348, 0.4029]], "relaxed_in": "r²SCAN+U (U = 2.4 eV on Ni)", "starting_structure": "a calculated one from the Materials Project"}, "values": {"neel_temperature_K": 5.2, "mean_field_temperature_K": 13, "curie_weiss_temperature_K": -14, "model_keeps_the_order": true, "magnon_bandwidth_meV": 6.9, "fastest_magnon_speed_km_per_s": 4.1, "mean_spins_with_what_they_induce_μB": {"Ni": 1.0}, "chief_couplings": [{"pair": "Ni–Ni", "distance_Å": 4.41, "neighbours": 2, "spins": "opposed", "J_meV": -0.57}, {"pair": "Ni–Ni", "distance_Å": 4.8, "neighbours": 2, "spins": "opposed", "J_meV": -1.16}, {"pair": "Ni–Ni", "distance_Å": 6.52, "neighbours": 4, "spins": "parallel", "J_meV": -0.01}]}, "ground_state": {"method": "r²SCAN+U", "program": "dft", "energy_above_hull_meV_per_atom": 53, "magnetic_order": "antiferromagnetic"}, "notes_on_the_results": {"notes": ["They are fitted to E = −Σ J e·e over pairs of unit vectors, so a positive J favours parallel spins. There are 4 couplings, out to 8.4 Å, which take in those of longer bonds. Of the couplings, 1 is too small to tell from none, and taken as none. The fit misses the energies by 0.01 meV per spin, where those energies span 3.5 meV per spin.", "All of one atom's couplings add up to: Ni +3.44 meV. In such a sum each counts as positive where it favours this order. In the model, parallel spins lie 3.5 meV per spin above this order, with the structure held.", "In the model this order is stable against every small turn, so no spiral, canting or other order lies lower.", "In one direction its order has next to no stiffness, since its layers or chains are hardly coupled or since couplings cancel, and a lone layer or chain of such spins never quite orders. So the Monte Carlo's figure is only an estimate: the temperature at which the order spreads across the finite sample that was simulated, or across one of its layers. Whether and where the real crystal orders would depend on its anisotropy and on quantum fluctuations, which are left out.", "The magnons are from linear spin-wave theory without anisotropy. The long waves' speed in the slowest direction couldn't be settled.", "The remaining notes are on the crystal's structure and ground state.", "The lowest calculated mixture of competing phases rests on the fitted energy of Ni, with which that metal's compounds are usually off by 0.1 eV for each of its atoms, and seldom by over 0.3. Alloys and other metal-rich compounds of Ni are left out in r²SCAN+U, and one of them might lower the mixture."]}, "run_times": {"this_property": ["r²SCAN+U single point, 14 runs (24 atoms, spin-polarised): from 23 s to 81 s (both of those: 24 k-points) on 4 vCPUs (Intel Xeon), summing to 11 min.", "UppASD, classical Heisenberg Monte Carlo temperature scan with the model's ground state and spin waves (2 spins and 8 couplings per cell, supercells of some thousands of spins): 37 s on 16 vCPUs (AMD EPYC).", "Together these used 52 vCPU-minutes."]}}